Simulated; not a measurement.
{"formula": "La3Pd4Ga2", "space_group": "C2/m", "property": "plasma frequency and Fermi velocity", "method": {"name": "r²SCAN", "program": "The DFT code and BoltzTraP2 26.3.1", "known_error": "In our tests on 28 metals, its plasma frequencies missed the measured ones by 13% in the median and were mostly too high, most of all in the magnets Fe and FeSn, at 1.7 and 2.6 times the measured."}, "notes": ["BoltzTraP2 interpolated the bands from 2101 irreducible k-points. The sums over the Fermi surface are at 300 K, without spin–orbit coupling. The plasma frequency is Drude's, unscreened. All electrons are taken to have one mean free path λ, which isn't calculated. Correlations that make electrons heavier are left out."], "values": {"plasma_frequency_eV": 3.15, "rms_fermi_velocity_1e5_m_per_s": 3.85, "resistivity_times_mean_free_path_1e-16_ohm_m2": 20.7, "lowest_plasma_frequency_eV": 2.4, "highest_plasma_frequency_eV": 3.96, "resistivity_times_mean_free_path_along_best_axis_1e-16_ohm_m2": 14.6, "resistivity_times_mean_free_path_along_worst_axis_1e-16_ohm_m2": 30.7}, "structure": {"cell": {"a": 10.37, "b": 4.443, "c": 8.781, "beta": 98.74}, "sites": [["La", "2a", 0, 0, 0], ["La", "4i", 0.3798, 0, 0.6184], ["Pd", "4i", 0.0885, 0, 0.6396], ["Pd", "4i", 0.278, 0, 0.9133], ["Ga", "4i", 0.3127, 0, 0.2166]], "relaxed_in": "r²SCAN", "starting_structure": "a calculated one from the Alexandria database"}, "ground_state": {"method": "r²SCAN", "program": "dft", "energy_above_hull_meV_per_atom": 41, "magnetic_order": "none"}, "notes_on_the_results": {"notes": ["The plasma frequency is 3.96 eV along b, 2.88 at 17° from the normal to the ab plane and 2.40 at 17° from a, with a root mean square of 3.15. On their own k-mesh, these sums have 0.57 states per eV and atom at the Fermi level.", "The resistivity times λ is 14.6 × 10⁻¹⁶ Ω m² along b, 22.8 at 14° from the normal to the ab plane and 30.7 at 14° from a, with a harmonic mean of 20.7.", "The remaining notes are on the crystal's structure and ground state.", "Another structure of this formula, one from Alexandria in space group C2/m too but with its atoms arranged differently, lies 21 meV per atom below the crystal."]}, "run_times": {"this_property": ["r²SCAN single point with band energies, 8 runs (9 atoms, 240 k-points): from 9 s (bands at 124 k-points) to 59 s (bands at 1,051 k-points) on 16 vCPUs, summing to 3.5 min.", "BoltzTraP2, band interpolation and Boltzmann transport, 4 runs (9 atoms, 7 bands): from 3 s (319 irreducible k-points) to 20 s (2,101 irreducible k-points) on 4 vCPUs (Intel Xeon), summing to 33 s.", "Together these used 57 vCPU-minutes."]}}